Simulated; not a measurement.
{"formula": "C13H11N3O2", "space_group": "Cc", "property": "band gap", "method": {"name": "HSE06, without phonons or spin–orbit coupling, but for the values that name the coupling", "program": "dft", "known_error": ""}, "caution": "The crystal's structure or ground state is in some doubt; see the notes after the results.", "structure": {"cell": {"a": 6.039, "b": 23.123, "c": 7.869, "beta": 97.03}, "sites": [["C", "4a", 0, -0.0004, 0], ["C", "4a", 0.016, 0.2136, 0.9729], ["C", "4a", 0.0653, 0.1195, 0.5469], ["C", "4a", 0.1016, 0.3106, 0.8614], ["C", "4a", 0.0775, 0.1572, 1.0136], ["C", "4a", 0.171, 0.027, 0.4307], ["C", "4a", 0.1611, 0.2506, 0.8981], ["C", "4a", 0.2079, 0.0869, 0.4549], ["C", "4a", 0.2833, 0.1361, 0.978], ["C", "4a", 0.3601, 0.4669, 0.0918], ["C", "4a", 0.3684, 0.2293, 0.8644], ["C", "4a", 0.3926, 0.4074, 0.1138], ["C", "4a", 0.4278, 0.1723, 0.9038], ["H", "4a", -0.0358, 0.1295, 0.0735], ["H", "4a", 0.0874, 0.3443, 0.3763], ["H", "4a", 0.0953, 0.1652, 0.5666], ["H", "4a", 0.2107, 0.3367, 0.7907], ["H", "4a", 0.281, 0.0024, 0.3589], ["H", "4a", 0.2819, 0.383, 0.1847], ["H", "4a", 0.3323, 0.0918, 1.0076], ["H", "4a", 0.3561, 0.2697, 0.4992], ["H", "4a", 0.4815, 0.087, 0.3196], ["H", "4a", 0.4831, 0.2576, 0.8081], ["H", "4a", 0.4698, 0.4547, 0.4828], ["O", "4a", 0.0682, 0.4648, 0.2518], ["O", "4a", 0.1707, 0.4518, 0.6604], ["N", "4a", 0.1898, 0.4946, 0.1709], ["N", "4a", 0.3834, 0.1117, 0.3892], ["N", "4a", 0.4285, 0.1678, 0.4184]], "relaxed_in": "r²SCAN+rVV10", "starting_structure": "a measured one from the Crystallography Open Database"}, "values": {"band_gap_eV": 2.19, "gap_type": "direct", "valence_top_at": "Γ", "conduction_bottom_at": "Γ", "least_direct_gap_eV": 2.19, "band_gap_with_spin_orbit_eV": 2.19}, "ground_state": {"method": "r²SCAN+rVV10", "program": "dft", "energy_above_hull_meV_per_atom": 339, "band_gap_eV": 1.62, "magnetic_order": "none"}, "notes_on_the_results": {"notes": ["Spin–orbit coupling doesn't change the gap in r²SCAN on this structure, and so is taken not to change HSE06's.", "The remaining notes are on the crystal's structure and ground state.", "The crystal's relaxation moved far from the starting structure.", "Its volume ends 9% smaller and its cell's c ends 8% shorter than in the measured structure from which it began. The calculation leaves out thermal and zero-point expansion."]}, "run_times": {"this_property": ["HSE06 single point with band energies (58 atoms, 36 k-points, bands at 3 k-points): 59 s on 32 vCPUs (Intel Xeon).", "r²SCAN single point, 2 runs (58 atoms): 10 s (24 k-points) and 32 s (72 k-points) on 16 vCPUs (Intel Xeon).", "r²SCAN single point with band energies, 2 runs (58 atoms, 24 k-points): 15 s (bands at 5 k-points) and 40 s (bands at 64 k-points) on 16 vCPUs (Intel Xeon).", "r²SCAN+SOC single point with band energies (58 atoms, 24 k-points, with a search for the band edges over many further k-points): 3.0 min on 16 vCPUs (Intel Xeon).", "Together these used 1.8 vCPU-hours.", "Of these, the runs added for a study of the band edges with spin–orbit coupling (methods run: r²SCAN, r²SCAN+SOC) used 75 vCPU-minutes.", "A calculation may also rest on runs that weren't added for it."]}}